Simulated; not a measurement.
{"material": "V₃Ir on InAlAs₂(110)", "family": "metallic compounds on III–V and II–VI semiconductors", "design": {"semiconductor": "InAlAs2", "face": "(110)", "contact": "V3Ir"}, "name": "V₃Ir on InAlAs₂(110)", "semiconductor": "InAlAs2", "semiconductor_face": "(110)", "contact": "V3Ir", "contact_structure": "relaxed from COD 1523683", "contact_space_group": "Pm-3n", "spin": "none, so any magnetic order is left out", "terminating_element": null, "segregated_element": null, "method": "Periodic cells of alternating semiconductor and contact, each with two interfaces and its own orientation of the contact, which takes the strain. The learned potential PET-MAD chose each cell's endings and arrangement. Our DFT code then relaxed all but the semiconductor's middle in r²SCAN (with that build's own PAW datasets, at 570 eV). That build's own runs of the bulk crystals set its energies and levels against tables of the crystals' lattices, energies of formation and HSE06 band edges. Those tables and the comparison with measurements were made beforehand, with older builds of our DFT code. A barrier joins r²SCAN's Fermi level to the bulk's HSE06 band edges through the electrostatic potential in that middle, with spin–orbit coupling in the valence edge. It and the interface energy are means of the cell's two interfaces. The interface energy is against the bulk semiconductor and the strained contact, whose strain energy is the learned potential's, at the chemical potentials given, which are in the middle of any range that is left free, and against the pure element for any added atoms. That with no reservoir has each cell at the potentials that favour it least, of those that the two crystals allow with the difference between the two mixed elements held as given. A relaxation has settled once its forces are under 0.12 eV/Å and the next step promises under 0.03 eV, or once they are under 0.35 eV/Å and two steps have gained under 0.03 eV.", "check_against_measurements": {"summary": "This method failed its comparison with measurements on such contacts. Against 47 published barriers of cleanly laid contacts on III–V crystals, nearly all pure metals and two on an antimony-covered face, it was 0.30 eV off (root mean square), and 0.19 eV too low on average. The difference between two contacts on one crystal was 0.22 eV off, which is worse than the 0.17 eV of predicting none, though the difference between two semiconductors under one metal did beat that. These compounds, the ordered alloys and interface energies are unchecked. So these values are this method's, and aren't known to be a real contact's.", "properties": {}}, "notes": ["with one cell, the barrier is that of the arrangement found, and another search could give a different one", "arsenic's chemical potential is against its layers as r²SCAN relaxed them, which lie much further apart than in grey arsenic", "every interface is clean and at 0 K; the search lets the outer 3 to 4 Å of each crystal mix, which for a reactive metal can take up most or all of the contact, as that may be only 11 Å thick", "the search is short and can miss the lowest arrangement, and the barriers have no image lowering or band bending", "the k-mesh is shifted to leave out the zone's centre, so states at a band's very edge aren't sampled; a negative barrier means that the Fermi level lies in the band, and its size is rough", "VASP supplied the band edges' small steps from the k-mesh to the true extrema, and the spin–orbit shift", "the two mixed elements' chemical potentials differ as the energies of formation of InAs and AlAs do, or as nearly as the contact allows", "InAlAs₂ is an ordered crystal, which stands for the alloy with equal parts"], "electron_barrier_eV": 0.67, "hole_barrier_eV": 0.69, "hse06_band_gap_eV": 1.36, "interface_energy_J_per_m2": 1.35, "interface_energy_with_no_reservoir_J_per_m2": 1.9, "values_are": "means over the cells", "cells_without_a_result": 0, "barrier_standard_error_eV": 0.14, "barrier_standard_error_is": "from the 0.14 eV by which such a contact's cells usually scatter", "chemical_potentials_against_the_elements_eV": {"In": -0.37, "Al": -0.85, "As": -0.37, "V": -0.38, "Ir": -1.13}, "cells": [{"contact_face": "(110)", "contact_strains_percent": [1.3, 0.9], "area_angstrom2": 98.1, "formula": "Al29As52In25Ir30V74", "electron_barrier_eV": 0.67, "hole_barrier_eV": 0.69, "interface_energy_J_per_m2": 1.35, "k_mesh": [4, 2, 1], "largest_force_eV_per_angstrom": 0.093, "relaxation_settled": true, "thickest_mixed_layer_angstrom": 0.0, "contact_atoms": 104, "contact_atoms_over_3.6_angstrom_from_the_semiconductors": 66, "structure_from_the_learned_potential": {"lattice_angstrom": [[8.311, 0.0, 0.0], [0.0, 11.803, 0.0], [1.385, -2.014, 41.308]], "species": ["V", "V", "V", "V", "V", "V", "V", "V", "V", "V", "V", "V", "V", "V", "V", "V", "V", "V", "Ir", "Ir", "Ir", "Ir", "Ir", "Ir", "V", "As", "Al", "As", "Al", "Al", "As", "As", "Al", "Al", "As", "In", "As", "In", "As", "In", "As", "In", "Al", "Al", "Al", "Al", "As", "As", "As", "As", "As", "As", "As", "As", "In", "In", "In", "In", "Al", "As", "Al", "As", "Al", "As", "Al", "As", "As", "As", "As", "As", "In", "In", "In", "In", "Al", "As", "Al", "As", "Al", "As", "Al", "As", "As", "As", "As", "As", "In", "In", "In", "In", "Al", "As", "Al", "As", "Al", "As", "Al", "As", "As", "As", "As", "As", "In", "In", "In", "In", "Al", "Al", "Al", "As", "As", "Al", "As", "As", "As", "In", "In", "As", "In", "As", "As", "In", "Al", "Al", "As", "As", "In", "Al", "Al", "As", "As", "V", "Ir", "Ir", "Ir", "Ir", "Ir", "Ir", "V", "V", "V", "V", "V", "V", "V", "V", "V", "V", "V", "V", "V", "V", "V", "V", "V", "V", "Ir", "Ir", "Ir", "Ir", "Ir", "Ir", "V", "V", "V", "V", "V", "V", "V", "V", "V", "V", "V", "V", "V", "V", "V", "V", "V", "V", "Ir", "Ir", "Ir", "Ir", "Ir", "Ir", "V", "V", "V", "V", "V", "V", "V", "V", "V", "V", "V", "V", "V", "V", "V", "V", "V", "V", "Ir", "Ir", "Ir", "Ir", "Ir", "Ir"], "cartesian_positions_angstrom": [[0.859, 10.986, -15.434], [3.63, 4.097, -15.428], [6.368, 3.119, -15.432], [6.425, 0.208, -15.42], [0.871, 8.065, -15.407], [3.605, 7.051, -15.392], [2.257, 1.668, -14.595], [0.834, 3.627, -14.593], [7.76, 5.585, -14.572], [3.706, 11.506, -14.55], [6.352, 7.542, -14.555], [5.015, 9.531, -14.528], [4.962, 5.076, -13.814], [7.841, 9.997, -13.81], [2.238, 6.077, -13.776], [7.843, 1.186, -13.783], [2.218, 9.039, -13.691], [4.992, 2.148, -13.646], [7.092, 3.648, -13.027], [0.133, 7.532, -13.004], [1.614, 11.453, -12.961], [5.881, 11.401, -12.948], [2.823, 3.74, -12.915], [4.248, 7.616, -12.904], [0.783, 2.15, -12.172], [6.478, 6.117, -12.121], [6.285, 8.903, -12.077], [3.243, 1.332, -12.044], [0.701, 4.976, -11.915], [3.778, 10.299, -11.916], [6.593, 1.627, -11.502], [2.116, 7.6, -11.457], [3.736, 5.541, -11.417], [8.051, 11.27, -11.385], [0.171, 4.612, -9.431], [2.123, 2.791, -9.602], [4.129, 10.457, -9.384], [6.12, 8.712, -9.398], [4.108, 4.521, -9.246], [6.323, 3.141, -9.266], [8.15, 10.409, -9.109], [2.011, 9.006, -9.104], [4.128, 11.819, -7.302], [0.043, 5.871, -7.285], [4.165, 5.894, -7.223], [8.304, 11.881, -7.198], [2.081, 1.378, -7.345], [6.251, 7.189, -7.282], [6.212, 1.384, -7.302], [2.09, 7.212, -7.232], [8.311, 10.455, -5.194], [8.311, 4.554, -5.194], [4.156, 10.455, -5.194], [4.156, 4.554, -5.194], [6.233, 8.852, -5.194], [6.233, 2.951, -5.194], [2.078, 8.852, -5.194], [2.078, 2.951, -5.194], [8.311, 0.0, -3.117], [6.233, 7.249, -3.117], [8.311, 5.901, -3.117], [6.233, 1.348, -3.117], [4.156, 0.0, -3.117], [2.078, 7.249, -3.117], [4.156, 5.901, -3.117], [2.078, 1.348, -3.117], [8.311, 10.455, -1.039], [8.311, 4.554, -1.039], [4.156, 10.455, -1.039], [4.156, 4.554, -1.039], [6.233, 8.852, -1.039], [6.233, 2.951, -1.039], [2.078, 8.852, -1.039], [2.078, 2.951, -1.039], [8.311, 0.0, 1.039], [6.233, 7.249, 1.039], [8.311, 5.901, 1.039], [6.233, 1.348, 1.039], [4.156, 0.0, 1.039], [2.078, 7.249, 1.039], [4.156, 5.901, 1.039], [2.078, 1.348, 1.039], [8.311, 10.455, 3.117], [8.311, 4.554, 3.117], [4.156, 10.455, 3.117], [4.156, 4.554, 3.117], [6.233, 8.852, 3.117], [6.233, 2.951, 3.117], [2.078, 8.852, 3.117], [2.078, 2.951, 3.117], [8.311, 0.0, 5.194], [6.233, 7.249, 5.194], [8.311, 5.901, 5.194], [6.233, 1.348, 5.194], [4.156, 0.0, 5.194], [2.078, 7.249, 5.194], [4.156, 5.901, 5.194], [2.078, 1.348, 5.194], [4.138, 10.423, 7.229], [-0.0, 4.565, 7.254], [-0.006, 10.432, 7.279], [4.166, 4.585, 7.325], [2.09, 2.98, 7.24], [6.23, 2.957, 7.268], [6.218, 8.841, 7.274], [2.066, 8.826, 7.305], [4.136, 11.75, 9.282], [-0.002, 5.995, 9.262], [0.056, 11.758, 9.362], [2.09, 1.319, 9.285], [6.236, 1.235, 9.293], [4.114, 5.948, 9.418], [6.211, 7.289, 9.398], [2.071, 7.301, 9.463], [8.168, 4.533, 11.182], [1.996, 3.056, 11.213], [6.08, 2.917, 11.219], [4.093, 10.402, 11.346], [6.32, 9.032, 11.38], [4.072, 4.577, 11.498], [0.156, 10.52, 11.52], [2.089, 8.687, 11.756], [8.088, 5.39, 13.487], [3.766, 11.412, 13.546], [2.121, 1.643, 13.559], [6.618, 7.494, 13.616], [6.357, 2.915, 13.921], [0.722, 10.831, 14.019], [3.755, 4.386, 14.066], [3.276, 7.176, 14.245], [6.527, 11.865, 14.317], [0.808, 8.0, 14.32], [2.828, 9.6, 15.043], [1.612, 5.499, 15.102], [4.192, 1.671, 15.095], [5.868, 5.499, 15.106], [7.118, 9.479, 15.165], [0.189, 1.53, 15.177], [5.018, 8.017, 15.823], [2.208, 3.086, 15.833], [2.252, 11.92, 15.932], [7.848, 7.026, 15.936], [7.831, 4.055, 15.94], [4.956, 10.92, 15.968], [5.025, 3.584, 16.663], [6.352, 1.587, 16.692], [3.704, 5.554, 16.709], [7.761, 11.424, 16.743], [0.841, 9.472, 16.749], [2.259, 7.524, 16.751], [6.426, 6.057, 17.566], [3.612, 1.1, 17.554], [0.865, 2.115, 17.56], [3.63, 9.945, 17.582], [6.374, 8.969, 17.585], [0.858, 5.033, 17.578], [1.543, 11.44, 18.398], [4.33, 7.504, 18.394], [7.079, 3.565, 18.391], [5.697, 11.434, 18.416], [0.174, 7.509, 18.419], [2.948, 3.582, 18.36], [7.787, 1.123, 19.216], [2.256, 8.992, 19.22], [5.016, 5.042, 19.226], [7.772, 9.956, 19.227], [2.242, 6.023, 19.212], [4.994, 2.088, 19.205], [6.396, 7.5, 20.069], [0.861, 3.574, 20.058], [3.621, 11.44, 20.065], [5.01, 9.47, 20.076], [7.784, 5.533, 20.063], [2.239, 1.609, 20.055], [6.387, 11.93, 20.904], [0.85, 7.989, 20.912], [3.629, 4.067, 20.881], [0.864, 10.953, 20.9], [3.641, 7.02, 20.905], [6.407, 3.088, 20.901], [7.091, 9.473, 21.732], [1.554, 5.539, 21.728], [4.317, 1.609, 21.722], [2.938, 9.472, 21.734], [5.704, 5.54, 21.733], [0.163, 1.606, 21.723], [5.021, 10.959, 22.56], [7.792, 7.019, 22.557], [2.243, 3.084, 22.557], [5.015, 7.999, 22.579], [7.774, 4.061, 22.552], [2.236, 11.927, 22.552], [3.624, 5.542, 23.402], [6.393, 1.606, 23.387], [0.858, 9.472, 23.396], [2.248, 7.507, 23.401], [5.003, 3.573, 23.394], [7.781, 11.438, 23.392], [3.627, 9.961, 24.249], [6.378, 6.022, 24.25], [0.842, 2.094, 24.236], [6.402, 8.979, 24.233], [0.866, 5.06, 24.243], [3.643, 1.129, 24.245], [4.332, 7.518, 25.093], [7.081, 3.572, 25.042], [1.559, 11.45, 25.038], [0.151, 7.502, 25.059], [2.925, 3.576, 25.061], [5.714, 11.44, 25.07]]}, "structure_relaxed_in_r2scan": {"lattice_angstrom": [[8.311, 0.0, 0.0], [0.0, 11.803, 0.0], [1.383, -2.038, 41.32]], "species": ["V", "V", "V", "V", "V", "V", "V", "V", "V", "V", "V", "V", "V", "V", "V", "V", "V", "V", "Ir", "Ir", "Ir", "Ir", "Ir", "Ir", "V", "As", "Al", "As", "Al", "Al", "As", "As", "Al", "Al", "As", "In", "As", "In", "As", "In", "As", "In", "Al", "Al", "Al", "Al", "As", "As", "As", "As", "As", "As", "As", "As", "In", "In", "In", "In", "Al", "As", "Al", "As", "Al", "As", "Al", "As", "As", "As", "As", "As", "In", "In", "In", "In", "Al", "As", "Al", "As", "Al", "As", "Al", "As", "As", "As", "As", "As", "In", "In", "In", "In", "Al", "As", "Al", "As", "Al", "As", "Al", "As", "As", "As", "As", "As", "In", "In", "In", "In", "Al", "Al", "Al", "As", "As", "Al", "As", "As", "As", "In", "In", "As", "In", "As", "As", "In", "Al", "Al", "As", "As", "In", "Al", "Al", "As", "As", "V", "Ir", "Ir", "Ir", "Ir", "Ir", "Ir", "V", "V", "V", "V", "V", "V", "V", "V", "V", "V", "V", "V", "V", "V", "V", "V", "V", "V", "Ir", "Ir", "Ir", "Ir", "Ir", "Ir", "V", "V", "V", "V", "V", "V", "V", "V", "V", "V", "V", "V", "V", "V", "V", "V", "V", "V", "Ir", "Ir", "Ir", "Ir", "Ir", "Ir", "V", "V", "V", "V", "V", "V", "V", "V", "V", "V", "V", "V", "V", "V", "V", "V", "V", "V", "Ir", "Ir", "Ir", "Ir", "Ir", "Ir"], "cartesian_positions_angstrom": [[0.891, 11.024, -15.448], [3.641, 4.128, -15.449], [6.378, 3.146, -15.444], [6.409, 0.216, -15.446], [0.866, 8.064, -15.423], [3.618, 7.097, -15.417], [2.281, 1.69, -14.625], [0.838, 3.648, -14.591], [7.758, 5.599, -14.576], [3.7, 11.551, -14.562], [6.346, 7.572, -14.556], [5.025, 9.562, -14.527], [4.982, 5.122, -13.814], [7.832, 10.002, -13.81], [2.225, 6.065, -13.802], [7.872, 1.202, -13.8], [2.241, 9.089, -13.663], [5.026, 2.174, -13.651], [7.096, 3.618, -13.045], [0.142, 7.602, -13.02], [1.612, 11.463, -13.019], [5.936, 11.427, -12.979], [2.88, 3.749, -12.998], [4.217, 7.635, -12.953], [0.84, 2.174, -12.181], [6.533, 6.094, -12.165], [6.294, 8.898, -12.089], [3.244, 1.334, -12.083], [0.694, 4.972, -11.96], [3.819, 10.382, -11.943], [6.63, 1.654, -11.482], [2.115, 7.594, -11.482], [3.732, 5.543, -11.439], [8.07, 11.328, -11.392], [0.122, 4.636, -9.455], [2.055, 2.766, -9.56], [4.104, 10.458, -9.4], [6.116, 8.714, -9.405], [4.07, 4.514, -9.257], [6.291, 3.137, -9.263], [8.161, 10.396, -9.145], [2.01, 8.961, -9.132], [4.127, 11.803, -7.306], [0.037, 5.866, -7.296], [4.163, 5.892, -7.239], [8.297, 11.861, -7.214], [2.073, 1.363, -7.308], [6.247, 7.2, -7.285], [6.207, 1.379, -7.3], [2.086, 7.213, -7.226], [8.311, 10.455, -5.194], [8.311, 4.554, -5.194], [4.156, 10.455, -5.194], [4.156, 4.554, -5.194], [6.233, 8.852, -5.194], [6.233, 2.951, -5.194], [2.078, 8.852, -5.194], [2.078, 2.951, -5.194], [8.311, 0.0, -3.117], [6.233, 7.249, -3.117], [8.311, 5.901, -3.117], [6.233, 1.348, -3.117], [4.156, 0.0, -3.117], [2.078, 7.249, -3.117], [4.156, 5.901, -3.117], [2.078, 1.348, -3.117], [8.311, 10.455, -1.039], [8.311, 4.554, -1.039], [4.156, 10.455, -1.039], [4.156, 4.554, -1.039], [6.233, 8.852, -1.039], [6.233, 2.951, -1.039], [2.078, 8.852, -1.039], [2.078, 2.951, -1.039], [8.311, 0.0, 1.039], [6.233, 7.249, 1.039], [8.311, 5.901, 1.039], [6.233, 1.348, 1.039], [4.156, 0.0, 1.039], [2.078, 7.249, 1.039], [4.156, 5.901, 1.039], [2.078, 1.348, 1.039], [8.311, 10.455, 3.117], [8.311, 4.554, 3.117], [4.156, 10.455, 3.117], [4.156, 4.554, 3.117], [6.233, 8.852, 3.117], [6.233, 2.951, 3.117], [2.078, 8.852, 3.117], [2.078, 2.951, 3.117], [8.311, 0.0, 5.194], [6.233, 7.249, 5.194], [8.311, 5.901, 5.194], [6.233, 1.348, 5.194], [4.156, 0.0, 5.194], [2.078, 7.249, 5.194], [4.156, 5.901, 5.194], [2.078, 1.348, 5.194], [4.136, 10.423, 7.232], [-0.02, 4.546, 7.247], [-0.017, 10.432, 7.272], [4.161, 4.575, 7.312], [2.082, 2.978, 7.249], [6.216, 2.938, 7.28], [6.213, 8.833, 7.282], [2.06, 8.837, 7.293], [4.118, 11.734, 9.31], [-0.013, 5.959, 9.271], [0.041, 11.745, 9.376], [2.075, 1.311, 9.28], [6.219, 1.23, 9.298], [4.101, 5.93, 9.413], [6.2, 7.277, 9.403], [2.052, 7.281, 9.404], [8.172, 4.508, 11.218], [1.988, 3.004, 11.236], [6.058, 2.918, 11.229], [4.022, 10.374, 11.356], [6.275, 9.043, 11.37], [4.035, 4.579, 11.504], [0.097, 10.557, 11.545], [1.972, 8.617, 11.711], [8.097, 5.446, 13.485], [3.716, 11.394, 13.557], [2.119, 1.654, 13.599], [6.659, 7.533, 13.589], [6.351, 2.919, 13.952], [0.713, 10.8, 14.069], [3.778, 4.433, 14.084], [3.294, 7.142, 14.298], [6.584, 11.841, 14.346], [0.875, 8.007, 14.33], [2.88, 9.592, 15.134], [1.596, 5.498, 15.16], [4.176, 1.646, 15.133], [5.915, 5.525, 15.131], [7.124, 9.437, 15.197], [0.189, 1.569, 15.187], [5.05, 8.03, 15.83], [2.236, 3.116, 15.822], [2.224, 11.885, 15.962], [7.875, 7.035, 15.951], [7.822, 4.059, 15.924], [4.972, 10.95, 15.948], [5.029, 3.6, 16.657], [6.348, 1.598, 16.693], [3.696, 5.579, 16.718], [7.756, 11.418, 16.749], [0.842, 9.474, 16.749], [2.284, 7.527, 16.781], [6.412, 6.05, 17.594], [3.621, 1.124, 17.578], [0.861, 2.099, 17.573], [3.642, 9.958, 17.598], [6.382, 8.983, 17.602], [0.884, 5.054, 17.588], [1.55, 11.444, 18.414], [4.347, 7.519, 18.405], [7.098, 3.571, 18.381], [5.705, 11.448, 18.411], [0.184, 7.515, 18.427], [2.958, 3.589, 18.369], [7.796, 1.121, 19.219], [2.257, 8.999, 19.24], [5.015, 5.044, 19.226], [7.791, 9.967, 19.237], [2.263, 6.035, 19.232], [5.029, 2.112, 19.206], [6.41, 7.504, 20.075], [0.871, 3.583, 20.056], [3.636, 11.457, 20.064], [5.021, 9.479, 20.082], [7.795, 5.538, 20.063], [2.256, 1.623, 20.051], [6.404, 11.937, 20.903], [0.86, 7.999, 20.924], [3.638, 4.069, 20.894], [0.875, 10.962, 20.921], [3.646, 7.02, 20.908], [6.417, 3.099, 20.902], [7.098, 9.477, 21.749], [1.562, 5.547, 21.738], [4.334, 1.616, 21.723], [2.951, 9.48, 21.742], [5.713, 5.544, 21.735], [0.171, 1.614, 21.722], [5.035, 10.965, 22.566], [7.798, 7.027, 22.559], [2.255, 3.092, 22.551], [5.021, 7.998, 22.58], [7.786, 4.068, 22.562], [2.246, 11.94, 22.547], [3.638, 5.55, 23.414], [6.408, 1.613, 23.39], [0.87, 9.474, 23.41], [2.256, 7.512, 23.413], [5.016, 3.587, 23.4], [7.798, 11.444, 23.4], [3.65, 9.973, 24.242], [6.41, 6.039, 24.255], [0.862, 2.104, 24.24], [6.4, 8.975, 24.251], [0.868, 5.055, 24.246], [3.641, 1.132, 24.232], [4.339, 7.518, 25.099], [7.087, 3.58, 25.058], [1.569, 11.451, 25.047], [0.17, 7.501, 25.073], [2.933, 3.578, 25.063], [5.73, 11.453, 25.071]]}}], "notes_on_the_results": {"notes": ["the search could add or remove atoms at the chemical potentials given, as if from a reservoir, and the interface energy includes what that gained; had the two crystals been their only source, with pure elements left over or the alloy's proportions shifted, the same cells would give 1.90 J/m², or less if those elements reacted in turn"]}, "run_times": ["structure search with the learned potential PET-MAD (210 atoms): 1,099 s on 16 vCPUs (AMD EPYC).", "r²SCAN relaxation of a contact's cell in our DFT code (210 atoms): 300 s on 32 vCPUs (AMD EPYC).", "r²SCAN single point of a contact's cell in our DFT code (210 atoms): 121 s on 60 vCPUs (AMD EPYC).", "r²SCAN single point of the bulk semiconductor in our DFT code (4 atoms): 5 s on 16 vCPUs (Intel Xeon).", "r²SCAN single points of the bulk references in our DFT code, 5 runs (1 to 8 atoms): 4 to 20 s each on 8 vCPUs (AMD EPYC, Intel Xeon).", "r²SCAN single points of the bulk references in our DFT code, 2 runs (1 to 2 atoms): 5 to 7 s each on 16 vCPUs (AMD EPYC)."]}